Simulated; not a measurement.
{"formula": "Y3MgZn4", "space_group": "R-3m", "property": "surface energy and work function", "of": {"face": "(1 0 -1 1)", "termination": "half a plane of Mg, with Zn at 0.53 Å beneath it as cut"}, "method": {"name": "r²SCAN on a slab", "program": "dft", "known_error": "In our r²SCAN tests, work functions were 0.2 eV too low on average and up to 0.7 (37 faces of 16 crystals), and five elements' mean surface energies within 21% of measurement; compounds' are untested."}, "notes": ["The surface stress is rough: in our test on one face of a metal, it went from 0.8 to 1.9 N/m with the mesh and the thickness.", "The cut leaves half of one plane on each side, and a face that ends in a whole plane can have very different values.", "The cut breaks 19.6 Y–Zn (2.97 to 3.07 Å), 9.8 Mg–Zn (3.02 to 3.09 Å), 7.4 Y–Mg (3.42 Å) and 4.9 Y–Y (3.58 Å) bonds per nm², for the two new faces together.", "The slab is bare and stoichiometric. A learned potential (PET-OMat) chose its cut and starting positions, from which r²SCAN relaxed it. A reconstruction may have been missed, and no other thickness was tried."], "structure": {"cell": {"a": 4.915, "c": 24.504}, "sites": [["Y", "3a", 0, 0, 0], ["Y", "6c", 0, 0, 0.2445], ["Mg", "3b", 0, 0, 0.5], ["Zn", "6c", 0, 0, 0.1248], ["Zn", "6c", 0, 0, 0.3741]], "relaxed_in": "r²SCAN", "starting_structure": "a calculated one from the Alexandria database", "slab": {"atoms": 48, "thickness_A": 12.6, "surface_cell": {"a": 4.91, "b": 16.58, "gamma": 90.0}}}, "values": {"surface_energy_J_per_m2": 1.32, "work_function_eV": 3.51, "tensile_surface_stress_averaged_over_directions_N_per_m": 0.8, "outer_atoms_move_out_from_slab_middle_A": {"Mg": -0.32}}, "ground_state": {"method": "r²SCAN", "program": "dft", "energy_above_hull_meV_per_atom": 35, "magnetic_order": "none"}, "notes_on_the_results": {"notes": ["Another cut of this face gives 1.31 J/m², as the mean of its two sides."]}, "run_times": {"this_property": ["The learned potential PET-OMat, first guess at the structure, which DFT may not use (8 atoms): 7 s on 4 vCPUs (AMD EPYC).", "The learned potential PET-OMat, screening and relaxations of candidate slabs, 3 runs (at most 112 atoms): from 33 s (1 face) to 3.7 min (15 faces) on 16 vCPUs (AMD EPYC), summing to 5.3 min.", "r²SCAN relaxation in a fixed cell, 7 runs (cell with vacuum): from 24 s (16 atoms, 64 k-points, 4 steps) to 2.1 min (24 atoms, 64 k-points, 6 steps) on 16 vCPUs (Intel Xeon), summing to 11 min.", "r²SCAN single point, 11 runs: from 15 s (16 atoms, 121 k-points, cell with vacuum) to 4.3 min (48 atoms, 44 k-points, cell with vacuum) on 16 vCPUs (Intel Xeon), summing to 15 min.", "r²SCAN single point (8 atoms, 968 k-points): 60 s on 4 vCPUs (Intel Xeon).", "Together these used 8.5 vCPU-hours.", "These runs were for 7 cuts of its faces together."]}}